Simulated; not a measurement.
{"formula": "Zr3GeO8", "space_group": "I-42m", "property": "point defect", "of": {"defect": "Gd on Zr's site", "site": ["Zr", "2a", 0, 0, 0]}, "method": {"name": "HSE06 supercell at one k-point, with the atoms relaxed from where r²SCAN left them after a search in PBEsol, and corrected for its size, with r²SCAN's changes of energy in a larger supercell of 144 atoms, with the 4f electrons of Gd held in the core, as many as Gd³⁺ has", "program": "VASP 6.6.1, with our DFT code for the band gap and the permittivities, and pydefect 0.10.1 for the correction", "known_error": "This sort of defect wasn't checked systematically, but donors' levels deeper than 0.1 eV were 0.3 eV from measured ones on average, and anion vacancies' 0.5 eV; any level at which the 4f shell of Gd gains or loses an electron is missing, and so is any charge that needs one; it binds localised holes less deeply than our study in r²SCAN, by up to 2 eV in the widest gaps; those tests had no larger supercell and no relaxation in the hybrid."}, "notes": ["The 4f electrons of Gd are held in the core, so any band edge, level or trapping that they would bring is left out.", "This Gd has no valence electron left to give once the defect's charge is −1, so at +1 the further holes are on the host's atoms, some of which may have formed a new bond. Only the nearest neighbours are listed, so longer bonds may be left out. An element's sites are numbered in the order in which the structure lists them.", "The remaining notes are on the crystal's structure and ground state.", "The gap in r²SCAN is typically 20 to 30% too narrow, by our tests."], "caution": "Some of these results are doubtful; see the notes after them.", "values": {"host_band_gap_eV": 5.72, "stable_charges": [1, -1], "transition_levels": [{"charges": "+1/-1", "above_valence_band_eV": 0.76, "below_conduction_band_eV": 4.97}]}, "structure": {"cell": {"a": 5.015, "c": 10.493}, "sites": [["Zr", "2a", 0, 0, 0], ["Zr", "4d", 0, 0.5, 0.25], ["Ge", "2b", 0, 0, 0.5], ["O", "8i", 0.1961, 0.1961, 0.1598], ["O", "8i", 0.2132, 0.2132, 0.4113]], "relaxed_in": "r²SCAN", "starting_structure": "a measured one from the Crystallography Open Database"}, "ground_state": {"method": "r²SCAN", "program": "our DFT code", "energy_above_hull_meV_per_atom": 2, "magnetic_order": "none"}, "notes_on_the_results": {"notes": ["Charges from +1 to −1 were calculated, in a supercell of 60 atoms whose images lie 9.5 Å apart. There, at one mean-value k-point, away from Γ, VASP relaxed 36 defect structures with PBEsol, and then, with r²SCAN, the best at each charge that the defect held. A relaxation stops, often at its first step in the second functional, once it is predicted to gain under 4 meV more in the first or 8 meV in the second, and that gain is counted. One that runs out of steps may have up to 50 meV left. The size correction (after Kumagai and Oba) uses a static permittivity of 16 to 27 by axis. Each of two sites of Zr had its own search through the charges. The numbers here are for the site Zr1, on which the defect costs least in r²SCAN, to within 0.05 eV, at a charge of 0.", "VASP then relaxed the perfect cell and three of the defect's structures in HSE06, on the same lattice. The perfect cell's atoms hardly moved. The valence-band top is the perfect cell's highest level, moved by r²SCAN's step from its k-point to the true top, and the gap of 5.7 eV is HSE06's by our DFT code.", "With r²SCAN, VASP also relaxed the states that are stable or nearly so in a larger supercell, of 144 atoms whose images lie 11.9 Å apart, and corrected them likewise. That changed their energies by −0.14 eV at +1, −0.03 eV at 0 and −0.03 eV at −1. HSE06 wasn't run in that cell, and its energies at those charges are given the same changes.", "As the Fermi level rises through the gap, the defect's charge goes from +1 to −1. (+1/−1) lies 0.76 eV above the valence-band top and 4.97 eV below the conduction-band bottom. It takes more than one electron at once (negative U), and there the charge 0 lies 0.27 eV higher.", "Counting from the valence-band top, the study from r²SCAN's energies, in the same gap, has (+1/0) unsettled at 0.56 eV; (0/−1) at 0.67 eV. That study's energy at a charge of 0 isn't plain r²SCAN's, whose self-interaction tends to spread a carrier. The trapped hole's energy is taken from its orbital, as calculated in the same structure without that carrier.", "At a charge of −1, it has 8 O at 2.29 to 2.35 Å, where Zr had 8 O at 2.18 to 2.24 Å. At a charge of +1, it has 8 O at 2.21 to 2.40 Å, where Zr had 8 O at 2.18 to 2.24 Å, and one O atom has moved 1.0 Å off its site.", "The defect's own relaxation in HSE06 gained 0.03 eV at +1, 0.02 eV at 0 and 0.01 eV at −1. With self-interaction taken out, the study in r²SCAN traps a hole 0.67 eV from the valence-band top, at a charge of 0. Methods can differ by half an eV or more on such a carrier, even on one structure.", "The following capture's numbers are only for information, and aren't settled, since one of its two states isn't counted as stable. At a charge of 0 the defect can capture an electron from the conduction-band bottom, which frees 5.24 eV. The atoms then move, by 3.3 amu^½ Å in mass-weighted distance, and give 1.52 eV to phonons, so the emission peaks at 3.72 eV. Of that relaxation, 0.33 eV is the correction for the cell's size, mostly for the ions' polarisation beyond it. The motion and its forces are only those within the cell. By the forces that set off that motion, the phonons' mean energy is 54 meV, and so the Huang–Rhys factor is 28. That makes the band 0.68 eV wide at half its height in the cold, and 0.77 eV at 300 K. The two states' parabolas cross 2.3 eV up, which is the classical barrier to capture without light. Any error in HSE06's gap passes into these energies. This capture is at the level (0/−1), 0.48 eV above the valence-band top and 5.24 eV below the conduction-band bottom. That isn't among the levels above, since the state at a charge of 0 misses being stable by 0.27 eV where it comes nearest. In that state, with one unpaired electron and 85% of the atoms' spin on two O, it has 8 O at 2.27 to 2.50 Å, where Zr had 8 O at 2.18 to 2.24 Å.", "The levels on the other site are only for information, and are from r²SCAN's energies in the first supercell, counted from HSE06's valence-band top. On Zr2 it costs 0.29 eV more in mid-gap, and has (+1/−1) at 0.74 eV.", "HSE06 often makes so wide a gap too narrow, by a few tenths of an eV or, in the widest, by over 2 eV, so levels may lie further from one edge or both than is given, and one just inside the true gap may be missed."]}, "run_times": {"this_property": ["Our DFT code, r²SCAN single point (12 atoms, 75 k-points): 4 s on 4 vCPUs (AMD EPYC 9R45).", "Our DFT code, HSE06 single point with band energies (12 atoms, 75 k-points, bands at 6 k-points): 53 s on 16 vCPUs (AMD EPYC).", "Our DFT code, r²SCAN single point with band energies (12 atoms, 147 k-points, bands at 4 k-points): 10 s on 4 vCPUs (Intel Xeon 6975P-C).", "Our DFT code, r²SCAN DFPT Γ-point phonons, permittivity and Born charges with their ground state (12 atoms, 75 k-points, 75-point k-mesh for the density and further k-points of its own for the field's response): 77 s on 4 vCPUs (Intel Xeon Platinum 8488C).", "pydefect, finite-size charge corrections, 53 runs: 1 to 5 s each on 4 vCPUs, summing to 1.9 min.", "Its runs, timed or not, include those on the perfect crystal, and the semilocal search for the defect's structures."]}}